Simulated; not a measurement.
{"formula": "SrAu4Te", "space_group": "F-43m", "property": "plasma frequency and Fermi velocity", "method": {"name": "r²SCAN", "program": "The DFT code and BoltzTraP2 26.3.1", "known_error": "In our tests on 28 metals, its plasma frequencies missed the measured ones by 13% in the median and were mostly too high, most of all in the magnets Fe and FeSn, at 1.7 and 2.6 times the measured."}, "caution": "Some of these results are doubtful; see the notes after them.", "values": {"plasma_frequency_eV": null, "rms_fermi_velocity_1e5_m_per_s": null, "resistivity_times_mean_free_path_1e-16_ohm_m2": null}, "structure": {"cell": {"a": 8.078}, "sites": [["Sr", "4a", 0, 0, 0], ["Au", "16e", 0.6251, 0.6251, 0.6251], ["Te", "4c", 0.25, 0.25, 0.25]], "relaxed_in": "r²SCAN", "starting_structure": "a calculated one from the Alexandria database"}, "ground_state": {"method": "r²SCAN", "program": "dft", "energy_above_hull_meV_per_atom": 170, "magnetic_order": "none"}, "notes_on_the_results": {"notes": ["BoltzTraP2 interpolated the bands from 145 irreducible k-points. The sums over the Fermi surface are at 300 K, without spin–orbit coupling. The plasma frequency is Drude's, unscreened. All electrons are taken to have one mean free path λ, which isn't calculated. Correlations that make electrons heavier are left out. The figures below failed a check, so they are only a guide, and aren't given as values.", "The plasma frequency is 0.24 eV in all directions. The root-mean-square velocity is 3.51 × 10⁵ m/s. On their own k-mesh, these sums have 0.004 states per eV and atom at the Fermi level.", "The resistivity times λ is 3100 × 10⁻¹⁶ Ω m² in all directions. A product of over 999 isn't given as a value, since it is only rough, and the k-mesh's noise can make it far too low.", "With under 0.02 states per eV and atom at the Fermi level the sums are unsure, since the k-meshes may miss or misjudge such small pockets of carriers. The valence and conduction bands overlap by next to nothing, if at all, so the number of carriers depends strongly on the temperature.", "The remaining notes are on the crystal's structure and ground state.", "The ground state's bands, in r²SCAN, touch or overlap only slightly, and that functional can close a real gap."]}, "run_times": {"this_property": ["r²SCAN single point with band energies, 3 runs (6 atoms, 6×6×6 k-mesh): from 10 s (bands at 29 k-points) to 20 s (bands at 145 k-points) on 4 vCPUs (AMD EPYC), summing to 44 s.", "r²SCAN single point with band energies, 2 runs (6 atoms, 6×6×6 k-mesh, bands at 320 k-points): 15 to 18 s each on 16 vCPUs (AMD EPYC).", "BoltzTraP2, band interpolation and Boltzmann transport, 3 runs (6 atoms, 2 bands): from 3 s (29 irreducible k-points) to 4 s (145 irreducible k-points) on 4 vCPUs (AMD EPYC), summing to 10 s.", "Together these used 12 vCPU-minutes."]}}